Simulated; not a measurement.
{"formula": "Pd2RuSe2", "space_group": "Ibam", "property": "orbital make-up of the electronic states", "method": {"name": "r²SCAN, with Löwdin's projections of the states", "program": "our DFT code", "known_error": "In our tests on 61 crystals, our DFT code and VASP agreed within 0.05 eV on a centre and 1 point on a share nine times in ten, but another choice of orbitals often changes a share by 10 to 60% of itself, and typically moves a centre by 0.1 eV, or by 0.3 for an early metal's d and 0.7 for a metal's p."}, "notes": ["Our DFT code projects the states on free atoms' orbitals, made orthogonal by Löwdin's method, and our own script averages over energy, so counts and shares are approximate.", "A shell's centre is the mean energy of the middle 80% of its filled states, over all its element's atoms, and its marks are the means around their 10% and 90% points. Its count includes its share of the bonds, so a formally empty shell has one too.", "Energies are from the Fermi level, and states are counted down to −12 eV, or −17 for Se 4p. A shell may have gaps between its marks, so its centre is a mean and needn't be a level. Weight in a distant band can pull a mark far out, and the centre too.", "Densities of states are of both spins, and are converged to about 5%, except beside narrow peaks and in dips. Those at the Fermi level are averaged over about 0.1 eV, so beside a steep edge they take in its tail.", "The rest of the states lies in shells that aren't named, such as most elements' outer s, or in no orbital, as between the atoms. Most metals' empty p shells aren't projected on, so their neighbours' counts and shares take in part of that weight.", "These states are calculated without spin–orbit coupling, which would split Se 4p."], "values": {"filled_shells": {"Pd 4d": {"electrons_per_atom": 9.2, "centre_eV": -2.77, "lower_mark_eV": -5.1, "upper_mark_eV": -1.2}, "Ru 4d": {"electrons_per_atom": 7.2, "centre_eV": -2.89, "lower_mark_eV": -6.0, "upper_mark_eV": -0.7}, "Se 4p": {"electrons_per_atom": 4.2, "centre_eV": -4.93, "lower_mark_eV": -6.7, "upper_mark_eV": -1.4}}, "states_at_the_fermi_level_per_eV_per_atom": 0.35, "mean_states_per_eV_per_atom_in_ranges_from_the_fermi_level": {"−1.5 to 0 eV": 0.71, "−0.3 to 0 eV": 0.47, "0 to 0.3 eV": 0.47, "0 to 1.5 eV": 0.48}, "shares_at_the_fermi_level_percent": {"Ru 4d": 42, "Pd 4d": 29, "Se 4p": 21, "the rest": 8}, "states_at_the_fermi_level_per_eV_per_atom_of_its_element": {"Pd 4d": 0.25, "Ru 4d": 0.73, "Se 4p": 0.18}}, "structure": {"cell": {"a": 5.989, "b": 10.552, "c": 5.381}, "sites": [["Pd", "8j", 0.1124, 0.3883, 0], ["Ru", "4a", 0, 0, 0.25], ["Se", "8j", 0.2099, 0.1487, 0]], "relaxed_in": "r²SCAN", "starting_structure": "a calculated one from the Alexandria database"}, "ground_state": {"method": "r²SCAN", "program": "our DFT code", "energy_above_hull_meV_per_atom": 57, "magnetic_order": "none"}, "notes_on_the_results": {"notes": ["Within 1.5 eV of the Fermi level the density of states, per eV and atom and averaged over about 0.1 eV, is highest (1.36) at the lower end of that range. Within 1.5 eV of the Fermi level it is lowest (0.34) at +0.40 eV."]}, "run_times": {"this_property": ["Our DFT code, r²SCAN single point with density of states (10 atoms, 8×8×8 k-mesh, 14×14×14 k-mesh for the density of states): 37 s on 16 vCPUs (Intel Xeon)."]}}